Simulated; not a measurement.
{"formula": "Mn4Pd5Cu", "space_group": "Pmmm", "property": "electric field gradients and quadrupole couplings", "method": {"name": "r²SCAN", "program": "our DFT code", "known_error": "In our tests on 74 crystals, none a known magnet or with a U, 83 quadrupole couplings lay typically 10% from the measured ones, but small ones can be far off, and in four salts with nearly degenerate d orbitals Fe's Mössbauer splittings were mostly 1.6 to 3 times too large."}, "notes": ["The gradients are for atoms at rest. Vzz is the tensor's principal value of largest size. A coupling is the size of eQVzz/h, for the isotope's tabulated quadrupole moment Q (Stone, IAEA, INDC(NDS)-0833, 2021). A site's number counts its element's sites in the structure's order.", "The gradients are those of the magnetic state, whose order, uneven filling of the orbitals or slight distortion can give a site a gradient or an asymmetry that the structure's symmetry forbids. Where it makes a site's atoms differ, the largest is given. An NQR line leaves out the hyperfine field of that order, which would split it.", "The remaining notes are on the crystal's structure and ground state.", "r²SCAN can give a metal moments that are too large, or that the real one lacks, and can choose the wrong order.", "r²SCAN's large moments on Mn made several metals' volumes over 5% too large in our tests."], "caution": "Some of these results are doubtful; see the notes after them.", "structure": {"cell": {"a": 2.848, "b": 3.577, "c": 14.172}, "sites": [["Mn", "2q", 0, 0, 0.102], ["Mn", "2q", 0, 0, 0.307], ["Pd", "1f", 0.5, 0.5, 0], ["Pd", "2t", 0.5, 0.5, 0.2019], ["Pd", "2t", 0.5, 0.5, 0.403], ["Cu", "1c", 0, 0, 0.5]], "relaxed_in": "r²SCAN", "starting_structure": "a calculated one from the Alexandria database"}, "values": {"sites": {"Mn1": {"Vzz_1e21_V_per_m2": -1.41, "asymmetry": 0.11, "isotope": "55Mn", "quadrupole_coupling_size_MHz": 11.3, "highest_NQR_line_MHz": 3.37}, "Mn2": {"Vzz_1e21_V_per_m2": -1.82, "asymmetry": 0.29, "isotope": "55Mn", "quadrupole_coupling_size_MHz": 14.5, "highest_NQR_line_MHz": 4.29}, "Pd1": {"Vzz_1e21_V_per_m2": 4.52, "asymmetry": 0.05, "isotope": "105Pd", "quadrupole_coupling_size_MHz": 72.1, "highest_NQR_line_MHz": 21.6}, "Pd2": {"Vzz_1e21_V_per_m2": 4.89, "asymmetry": 0.17, "isotope": "105Pd", "quadrupole_coupling_size_MHz": 78.1, "highest_NQR_line_MHz": 23.3}, "Pd3": {"Vzz_1e21_V_per_m2": 3.99, "asymmetry": 0.18, "isotope": "105Pd", "quadrupole_coupling_size_MHz": 63.7, "highest_NQR_line_MHz": 19.0}, "Cu": {"Vzz_1e21_V_per_m2": 1.6, "asymmetry": 0.56, "Vzz_axis": "along c (towards a neighbouring Mn)", "isotope": "63Cu", "quadrupole_coupling_size_MHz": 8.49, "highest_NQR_line_MHz": 4.46}}}, "ground_state": {"method": "r²SCAN", "program": "our DFT code", "energy_above_hull_meV_per_atom": 0, "magnetic_order": "antiferromagnetic"}, "notes_on_the_results": {"notes": ["By Löwdin's projections, Cu's d orbitals hold 9.79 electrons, and dxy + dx²−y² − (dxz + dyz)/2 − dz² is +0.02, with z along the axis of Vzz. These counts move charge from anions to cations, so they compare only between sites with like neighbours, and to about 0.03 electron. A positive imbalance makes Vzz more positive, but uneven p orbitals, which aren't counted, often outweigh it.", "The gradient at Pd1, Pd2 and Pd3 is what is left of large parts that cancel. In our repeats of gradients over 0.3 × 10²¹ V/m² that passed our other checks, our DFT code's and VASP's sizes differed by over a quarter at 3 of 36 sites of Pd and 12 of 55 of Pt.", "At Mn1, Mn2, Pd1, Pd2 and Pd3, a coarser mesh of k-points may change the gradient by up to a quarter, or by 0.04 × 10²¹ V/m² where it is small.", "The remaining notes are on the crystal's structure and ground state.", "The crystal's relaxation began in space group P4/mmm with 10 atoms in the primitive cell, and didn't keep that symmetry.", "Against the structure on which the magnetic orders were first compared, the lowest one's relaxation strains the crystal by up to 12.7%."]}, "run_times": {"this_property": ["Our DFT code, r²SCAN single point with electric field gradients, 2 runs (20 atoms, spin-polarised): 83 s (308 k-points) and 1.8 min (720 k-points) on 16 vCPUs (AMD EPYC).", "Our DFT code, r²SCAN single point (20 atoms, 308 k-points, spin-polarised): 90 s on 16 vCPUs (AMD EPYC).", "Together these used 74 vCPU-minutes."]}}